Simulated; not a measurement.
{"formula": "LuPO4", "space_group": "I4_1/amd", "property": "the elastic constants, and the bulk, shear and Young's moduli", "method": {"name": "small strains, starting from the crystal as relaxed in PBEsol", "program": "our DFT code", "run_in": "PBEsol", "as_run": ["Our DFT code strained the relaxed crystal, in PBEsol."], "in_general": "The cell is strained slightly along each independent direction, its atoms are relaxed, and the elastic constants are read from the stresses, in the ground state's own method and magnetic order. The moduli are Hill's means for a dense polycrystal at 0 K. They say how a perfect crystal gives at first, and nothing of when it yields or breaks. Our DFT code, VASP or ABINIT gives the forces and stresses, and our own scripts fit the constants to them. Outside our DFT code they also relax the atoms, and they correct VASP's stress for its cutoff."}, "notes": ["Our DFT code strained the relaxed crystal, in PBEsol."], "caution": "Some of these results are doubtful; see the notes after them.", "structure": {"origin_choice": 2, "cell": {"a": 6.793, "c": 5.939}, "sites": [["Lu", "4a", 0, 0.75, 0.125], ["P", "4b", 0, 0.25, 0.375], ["O", "16h", 0, 0.0727, 0.2113]], "relaxed_in": "PBEsol", "starting_structure": "a measured one from the Crystallography Open Database"}, "values": {"bulk_modulus_in_GPa": 157, "shear_modulus_in_GPa": 72, "Young's_modulus_in_GPa": 188}, "notes_on_the_results": {"notes": ["Elastic constants in GPa (atoms relaxed under strains of about 1%, x along a and y in the plane of a and b): C₁₁ = 291, C₁₂ = 33.4, C₁₃ = 105, C₃₃ = 383, C₄₄ = 81.6, C₆₆ = 23.1.", "A polycrystal, by Hill's mean: bulk modulus 157 GPa, shear modulus 72.1 GPa, Young's modulus 188 GPa, Poisson's ratio 0.30. The crystal is so anisotropic that the mean is only a rough guide, since Reuss's and Voigt's bounds put the shear modulus between 58.9 and 85.4 GPa."]}, "run_times": {"this_calculation": ["Our DFT code, PBEsol relaxation in a fixed cell for the elastic constants, 4 runs (12 atoms, 5×5×5 k-mesh): from 8 s to 11 s (both of those: 4 steps) on 4 vCPUs, summing to 41 s."]}}